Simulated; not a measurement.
{"material": "Two layers of BN, parallel, at −2% biaxial strain", "series": ["Two layers of BN, parallel: the biaxial strain changes"], "method": "Plane-wave PAW DFT in VASP, with static nuclei and a dipole correction, for a free-standing stack. It's relaxed in r²SCAN+rVV10 at 550 eV and 15×15 k-points, and again in each of rev-vdW-DF2, optB86b-vdW and LDA, on that method's own lattice. The lattice is the lone layer's, with the stated strain (positive is tensile). HSE06-D3(BJ) gives single points on the r²SCAN+rVV10 structures, at 450 eV and 12×12 k-points. Levels are generalised Kohn–Sham ones, on the mesh and the lines of symmetry, or for HSE06 on its mesh and at the main method's edges and valleys. Spin–orbit coupling is left out unless it's named, and starts with spin were tried in r²SCAN+rVV10. Each layer's type of structure is assumed, and it may never have been made in that form. The whole upper layer is shifted along the cell's long diagonal, and at each shift only its mean place in the plane is held. Each stacking keeps its symmetry, which in the hollows is threefold. Barriers and stresses are read from a Fourier series through those energies and slopes. Real bilayers switch by moving their walls, so the barrier gives no coercive field. The FFT grids are set by hand, so that compared runs share them, and VASP warns wherever one is under its accurate size.", "definitions": "In the eclipsed stacking the facing anions lie over each other, and the hollow ones are a third and two thirds of the cell's long diagonal from it. A stacking's letters are its planes' sites from the bottom, with capitals for the anions and a space between layers. Two layers are parallel if the sites run the same way from the first plane of each to its second. The binding energy is against the layers alone on the same lattice, per area of one interface, and a spacing is between the facing planes of atoms. The potential's step is the electrostatic potential in the vacuum above less that below, and so is positive where the dipole points up. An electron's vacuum level is that much higher below than above. The polarisation is the dipole per area, which is ε₀ times the step. The moved electrons are those that cross the middle of a gap as the layers are put together.", "known_errors": ["Against measurements, r²SCAN+rVV10's mean absolute error, as a share of their mean, is 16% for the steps of BN's and four dichalcogenides' parallel stacks of 2 to 6 layers (chiefly Wang et al., arXiv:2108.07659, and Cao et al., arXiv:2407.20303; 14 values, mostly too low; 18% in changes between like cases, with 13 of 16 the right way; mark met); 2.8% for a BN bilayer's steps up to 1.7 GPa (arXiv:2609.30491; 5 values, mostly too high; 13% in changes between like cases, with 10 of 10 the right way; mark met); 6% for the splittings at K between the layers of WSe₂ (2 values; 36% in changes between like cases, with 1 of 1 the right way; mark met); 7% for bilayers' shear modes (10 values, mostly too low; 29% in changes between like cases, with 4 of 4 the right way; mark met); 6% for their breathing modes (7 values, mostly too low; 48% in changes between like cases, with 5 of 5 the right way; mark met); 51% for a shear wall's width in WS₂ (Weston et al., arXiv:1911.12664, who don't define it; 1 value, too high; mark missed); 0.3% for hexagonal layers' lattice constants, against their bulk crystals' (11 values, mostly too high; 2.2% in changes between like cases, with 53 of 53 the right way; mark met); 1.6% for the distances between layers' middles, against their bulk crystals' (13 values, mostly too high; 3.4% in changes between like cases, with 67 of 67 the right way; mark met). The marks are our own, and were set beforehand.", "Barriers and binding energies weren't checked against measurements. In an early sample of these bilayers, the bridge's energy differs from the RPA's by 6% (40 cases, and 30% at worst) in r²SCAN+rVV10, and by 77% (40 cases, mostly above, and 124% at worst) in HSE06-D3(BJ). Neither the RPA nor HSE06-D3(BJ) has its own spacings, on which that energy depends steeply.", "The LDA has no long-range dispersion. Its binding energies in an early sample of bilayers differ from r²SCAN+rVV10's by 34% (144 cases, mostly below, and 50% at worst).", "In an early sample, Quantum ESPRESSO differs from VASP by 7% (47 cases, mostly below, and at worst −9.9 against +1.9 mV) in the step, and 11% (56 cases, mostly below, and 18% at worst) in the bridge's energy. Each such percentage is the sum of the differences' sizes over the sum of the values'. A later case can differ by more than the sample's worst.", "A Janus layer's own step differs between the codes through Quantum ESPRESSO's potentials, which were made for PBE. In one MoSSe layer its step is 11% under VASP's with PseudoDojo's and 5% over with SG15's, while harder potentials move VASP's by under 2%.", "Band edges and gaps weren't checked against measurements. These methods' gaps, HSE06's included, are usually under a free layer's quasiparticle gap."], "layers_from_the_bottom": [{"layer": "BN", "structure": "a flat honeycomb", "r²SCAN+rVV10": {"own_lattice_constant_A": 2.498, "strain_percent": -2.0, "size_of_its_own_step_V": 0.0}}], "symmetry": "The two hollow stackings are each other's mirror images, with the same energy and opposite dipoles. So only the first is listed, and the bridge and the eclipsed stacking have no vertical dipole.", "lattice_constant_A": {"r²SCAN+rVV10": 2.448, "rev-vdW-DF2": 2.459, "optB86b-vdW": 2.46, "LDA": 2.44}, "binding_energy_in_the_lower_hollow_meV_per_A2": {"r²SCAN+rVV10": 20.32, "LDA": 10.4}, "stackings": {"first hollow": {"sites": "Ab Bc", "spacing_A": {"r²SCAN+rVV10": 3.287, "rev-vdW-DF2": 3.28, "optB86b-vdW": 3.264, "LDA": 3.225}, "potential's_step_mV": {"r²SCAN+rVV10": 104.2, "rev-vdW-DF2": 121.1, "optB86b-vdW": 126.1, "LDA": 135.6, "HSE06-D3(BJ)": 98.7}, "upward_force_left_on_the_upper_layer_eV_per_A_per_cell": {"HSE06-D3(BJ)": 0.016}, "electrons_moved_up_1e12_per_cm2": {"r²SCAN+rVV10": [-2.74]}, "rise_of_the_mean_potential_at_the_atoms_between_the_layers_mV": {"r²SCAN+rVV10": 102.0, "rev-vdW-DF2": 117.5, "rev-vdW-DF2 with spin–orbit coupling": 117.5, "optB86b-vdW": 122.4, "LDA": 132.0, "HSE06": 96.5}, "shear_mode_of_rigid_layers_per_cm": {"r²SCAN+rVV10": 35.4, "rev-vdW-DF2": 33.9, "optB86b-vdW": 34.8, "LDA": 36.1}, "breathing_mode_of_rigid_layers_per_cm": {"r²SCAN+rVV10": 87.9, "rev-vdW-DF2": 86.0, "optB86b-vdW": 88.1, "LDA": 81.6}, "note_on_the_edges": "In r²SCAN+rVV10, rev-vdW-DF2, rev-vdW-DF2 with spin–orbit coupling, optB86b-vdW and HSE06 the conduction edge is a shallow state at Γ, which may reach far into the vacuum and so depend on its width. The vdW-DFs' are left out there, since their potential is noisy in the vacuum.", "gap_eV": {"r²SCAN+rVV10": 5.165, "LDA": 4.44, "HSE06": 5.69}, "valence_and_conduction_edges_against_the_vacuum_above_eV": {"r²SCAN+rVV10": [-5.894, -0.729], "LDA": [-5.91, -1.471], "HSE06": [-6.434, -0.744]}, "their_places": {"r²SCAN+rVV10": ["K, with 100% and 0% on the layers from the bottom", "Γ, with 45% and 55% on the layers from the bottom"], "HSE06": ["K, with 100% and 0% on the layers from the bottom", "Γ, with 44% and 56% on the layers from the bottom"]}}, "bridge": {"sites": "midway between the hollows", "energy_over_the_first_hollow_meV_per_cell": {"r²SCAN+rVV10": 4.16, "LDA": 4.22, "HSE06-D3(BJ)": 3.29}, "spacing_A": {"r²SCAN+rVV10": 3.324, "LDA": 3.27}, "upward_force_left_on_the_upper_layer_eV_per_A_per_cell": {"HSE06-D3(BJ)": 0.016}}, "eclipsed": {"sites": "Ab Ab", "energy_over_the_first_hollow_meV_per_cell": {"r²SCAN+rVV10": 26.45, "rev-vdW-DF2": 24.2, "optB86b-vdW": 25.53, "LDA": 24.42, "HSE06-D3(BJ)": 21.12}, "spacing_A": {"r²SCAN+rVV10": 3.554, "rev-vdW-DF2": 3.541, "optB86b-vdW": 3.525, "LDA": 3.559}, "upward_force_left_on_the_upper_layer_eV_per_A_per_cell": {"HSE06-D3(BJ)": 0.007}}}, "sliding_between_the_hollows": {"change_in_the_step_from_the_first_to_the_second_mV": {"r²SCAN+rVV10": -208.4, "rev-vdW-DF2": -242.3, "optB86b-vdW": -252.1, "LDA": -271.2, "HSE06-D3(BJ)": -197.4}, "half_the_change_in_polarisation_pC_per_m": {"r²SCAN+rVV10": 0.923, "rev-vdW-DF2": 1.072, "optB86b-vdW": 1.116, "LDA": 1.201, "HSE06-D3(BJ)": 0.874}, "methods_agree_on_that_change's_sign": "yes", "barrier_from_the_lower_hollow_meV_per_cell": {"r²SCAN+rVV10": 4.16, "LDA": 4.22}, "barrier_from_the_lower_hollow_meV_per_A2": {"r²SCAN+rVV10": 0.801, "LDA": 0.818}, "largest_shear_stress_out_of_the_lower_hollow_MPa": {"r²SCAN+rVV10": 282.0, "rev-vdW-DF2": 256.0, "optB86b-vdW": 269.0, "LDA": 289.0}}, "lone_wall_between_opposite_domains": {"model": "These are worked out from each method's sliding curve and the layer's stiffness, by the continuum Frenkel–Kontorova model of two flat sheets that share the strain, and not from a cell with a wall in it. A shear wall runs along the slip, and a tensile one across it. The width is the slip over its steepest gradient.", "layer's_C11_and_C12_N_per_m": {"r²SCAN+rVV10": [345.5, 91.6], "rev-vdW-DF2": [328.9, 90.1], "optB86b-vdW": [328.0, 90.1], "LDA": [338.8, 98.7]}, "shear_wall's_energy_eV_per_nm": {"r²SCAN+rVV10": 0.742, "rev-vdW-DF2": 0.691, "optB86b-vdW": 0.707, "LDA": 0.728}, "shear_wall's_width_nm": {"r²SCAN+rVV10": 7.03, "rev-vdW-DF2": 7.17, "optB86b-vdW": 6.98, "LDA": 6.74}, "tensile_wall's_energy_eV_per_nm": {"r²SCAN+rVV10": 1.224, "rev-vdW-DF2": 1.146, "optB86b-vdW": 1.175, "LDA": 1.224}, "tensile_wall's_width_nm": {"r²SCAN+rVV10": 11.6, "rev-vdW-DF2": 11.89, "optB86b-vdW": 11.59, "LDA": 11.32}}, "r²SCAN+rVV10_along_the_long_diagonal": {"shift_from_the_eclipsed_stacking_A": [0.0, 0.707, 1.413, 1.767, 2.12], "energy_meV_per_cell": [26.45, 14.37, 0.0, 2.28, 4.16], "spacing_A": [3.554, 3.423, 3.287, 3.307, 3.324], "potential's_step_mV": [0.0, 25.0, 104.2, 71.6, 0.0]}, "r²SCAN+rVV10_structure_in_the_first_hollow": {"cell_A": [[2.12, -1.224, 0.0], [2.12, 1.224, 0.0], [0.0, 0.0, 18.0]], "fractional_positions": {"N": "0.0000 0.0000 0.4086; 0.3333 0.3333 0.5914", "B": "0.3333 0.3333 0.4087; 0.6667 0.6667 0.5913"}}, "run_times": ["r²SCAN+rVV10 relaxation in VASP, 8 runs (2 to 4 atoms): 32 to 265 s each on 8 vCPUs (AMD EPYC, Intel Xeon).", "r²SCAN+rVV10 relaxation in VASP, 4 runs (4 atoms): 178 to 622 s each on 16 vCPUs (AMD EPYC, Intel Xeon).", "r²SCAN+rVV10 single point and bands in VASP (4 atoms): 103 s on 16 vCPUs (AMD EPYC).", "r²SCAN+rVV10 single points in VASP (4 atoms): 338 s on 8 vCPUs (AMD EPYC).", "rev-vdW-DF2 relaxation in VASP, 10 runs (2 to 4 atoms): 19 to 330 s each on 8 vCPUs (AMD EPYC, Intel Xeon).", "rev-vdW-DF2 single point and bands in VASP (4 atoms): 64 s on 8 vCPUs (Intel Xeon).", "rev-vdW-DF2 single point and bands with spin–orbit coupling in VASP (4 atoms): 197 s on 16 vCPUs (AMD EPYC).", "rev-vdW-DF2 single points in VASP (4 atoms): 207 s on 8 vCPUs (Intel Xeon).", "optB86b-vdW relaxation in VASP, 10 runs (2 to 4 atoms): 18 to 245 s each on 8 vCPUs (AMD EPYC, Intel Xeon).", "optB86b-vdW single point and bands in VASP (4 atoms): 80 s on 8 vCPUs (AMD EPYC).", "optB86b-vdW single points in VASP (4 atoms): 144 s on 8 vCPUs (AMD EPYC).", "LDA relaxation in VASP, 10 runs (2 to 4 atoms): 10 to 148 s each on 8 vCPUs (AMD EPYC, Intel Xeon).", "LDA single point and bands in VASP (4 atoms): 36 s on 8 vCPUs (Intel Xeon).", "LDA single points in VASP (4 atoms): 91 s on 8 vCPUs (Intel Xeon).", "HSE06-D3(BJ) single point in VASP, 3 runs (4 atoms): 83 to 177 s each on 32 vCPUs (AMD EPYC, Intel Xeon).", "r²SCAN+rVV10 single points with spin in VASP (4 atoms): 291 s on 8 vCPUs (AMD EPYC).", "r²SCAN+rVV10 single points of the layers, together and alone, in VASP (4 atoms): 140 s on 8 vCPUs (AMD EPYC)."]}